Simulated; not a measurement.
{"formula": "Sc3Rh2Zn", "space_group": "P4/mmm", "property": "Bader charges", "method": {"name": "r²SCAN, with Bader's analysis of the density", "program": "our DFT code", "known_error": "In our tests on over 100 crystals, our DFT code's and VASP's mean charges of an element differed by 0.01 e in the median, and by about 0.3 e at most, in perchlorates, where our DFT code's match a calculation with all the electrons."}, "notes": ["Sites are numbered by element in the order of the structure's list, and are given only where an element's atoms differ by 0.05 e or more.", "A Bader charge is not an oxidation state: in a salt it's usually smaller, and in an alloy it also counts how the atoms share the space.", "Our own script averages the atoms' charges, and gives any maximum of the density on a bond between two like atoms of a non-metal or metalloid to those atoms.", "Electrons between the atoms, as in an electride, count as an atom's unless the density has a maximum there."], "values": {"mean_charges_e": {"Sc": 1.54, "Rh": -1.72, "Zn": -1.18}, "charges_of_unlike_sites_e": {"Sc1": 1.58, "Sc2": 1.52}, "mean_basin_volumes_Å3": {"Sc": 10.8, "Rh": 24.1, "Zn": 22.6}}, "structure": {"cell": {"a": 3.217, "c": 9.972}, "sites": [["Sc", "1a", 0, 0, 0], ["Sc", "2g", 0, 0, 0.3229], ["Rh", "2h", 0.5, 0.5, 0.1638], ["Zn", "1d", 0.5, 0.5, 0.5]], "relaxed_in": "r²SCAN", "starting_structure": "a calculated one from the Alexandria database"}, "ground_state": {"method": "r²SCAN", "program": "our DFT code", "energy_above_hull_meV_per_atom": 5, "magnetic_order": "none"}, "run_times": {"this_property": ["Our DFT code, r²SCAN single point with Bader charges (6 atoms, 864 k-points): 20 s on 4 vCPUs (Intel Xeon)."]}}